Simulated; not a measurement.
{"formula": "BeCdSi2P4", "space_group": "I-4", "property": "point defect", "of": {"defect": "Cd vacancy"}, "method": {"name": "DD-RSH-CAM supercell at one k-point, with the atoms held where r²SCAN left them after a search in PBEsol, and corrected for its size", "program": "VASP 6.6.1, with our DFT code for the band gap and the permittivities, and pydefect 0.10.1 for the correction"}, "notes": ["Charges from +2 to −2 were calculated, in a supercell of 48 atoms whose images lie 10.0 Å apart. There, at one mean-value k-point, away from Γ, VASP relaxed 24 defect structures with PBEsol, and then, with r²SCAN, the best at each charge that the defect held. A relaxation stops, often at its first step in the second functional, once it is predicted to gain under 4 meV more in the first or 8 meV in the second, and that gain is counted. One that runs out of steps may have up to 50 meV left. The size correction (after Kumagai and Oba) uses a static permittivity of 11.1 to 11.3 by axis.", "VASP then ran DD-RSH-CAM on four of the defect's structures and on the perfect cell, with the atoms held. Those are the states that were stable in r²SCAN or might become so, and the hybrid hasn't tested any other charge. The valence-band top is the perfect cell's highest level, moved by r²SCAN's step from its k-point to the true top, and the gap of 2.1 eV is DD-RSH-CAM's by our DFT code. DD-RSH-CAM's share of exact exchange falls from 100% at short range to 11% at long range, which is the inverse of the crystal's electronic permittivity, and is half way between at 0.4 Å.", "The remaining notes are on the crystal's structure and ground state.", "The gap in r²SCAN is typically 20 to 30% too narrow, by our tests."], "caution": "Some of these results are doubtful; see the notes after them.", "values": {"stable_charges": null, "transition_levels": null}, "structure": {"cell": {"a": 5.376, "c": 10.466}, "sites": [["Be", "2a", 0, 0, 0], ["Cd", "2c", 0, 0.5, 0.25], ["Si", "2b", 0, 0, 0.5], ["Si", "2d", 0, 0.5, 0.75], ["P", "8g", 0.2257, 0.2668, 0.8856]], "relaxed_in": "r²SCAN", "starting_structure": "a calculated one from the Open Quantum Materials Database"}, "ground_state": {"method": "r²SCAN", "program": "our DFT code", "energy_above_hull_meV_per_atom": 48, "magnetic_order": "none"}, "notes_on_the_results": {"notes": ["Its levels in DD-RSH-CAM aren't settled, since at a charge of −1 a carrier has a wide orbital, which in so small a cell gains up to 0.2 eV too much by exchange with itself.", "Counting from the valence-band top, the study from r²SCAN's energies, in HSE06's gap of 2.1 eV, has (+2/−1) unsettled at 0.45 eV; (−1/−2) at 0.91 eV. That puts (−1/−2) 1.14 eV below HSE06's conduction-band bottom. That study's energy at a charge of −1 isn't plain r²SCAN's, whose self-interaction tends to spread a carrier. The trapped hole's energy is taken from its orbital, as calculated in the same structure without that carrier. Not all of that study's levels are settled.", "These further numbers aren't settled. By DD-RSH-CAM's own states, at +2, +1, −1 and −2, (+2/−1) lies 0.52 eV above the valence-band top, and (−1/−2) lies 0.92 eV above the valence-band top. The energy of so spread a hole depends on the cell. At its one k-point, the perfect crystal's highest filled level lies 0.12 eV below the valence-band top, and the hole gains up to 0.21 eV by exchange with itself."], "on_the_method": {"known_error": "This sort of defect wasn't checked systematically, but donors' levels deeper than 0.1 eV were 0.4 eV from measured ones on average, and anion vacancies' 0.2 eV."}}, "run_times": {"this_property": ["Our DFT code, r²SCAN DFPT permittivity and Born charges with their ground state (8 atoms, 5×5×5 k-mesh, further k-points of its own for the field's response): 13 s on 16 vCPUs (AMD EPYC).", "Our DFT code, RPA@r²SCAN dielectric matrix at one q-point with its ground state (8 atoms, 4 k-points, 631 empty bands, 150 eV screening cutoff): 9 s on 16 vCPUs (AMD EPYC).", "Our DFT code, DD-RSH-CAM single point (8 atoms, 75 k-points): 23 s on 16 vCPUs (AMD EPYC).", "Our DFT code, DD-RSH-CAM's screened stand-in single point with band energies (8 atoms, 75 k-points, bands at 3 k-points): 65 s on 16 vCPUs (Intel Xeon).", "Our DFT code, r²SCAN single point (8 atoms, 75 k-points): 6 s on 4 vCPUs (Intel Xeon Platinum 8488C).", "Our DFT code, HSE06 single point with band energies (8 atoms, 75 k-points, bands at 3 k-points): 46 s on 16 vCPUs (AMD EPYC).", "Our DFT code, r²SCAN single point with band energies (8 atoms, 128 k-points, bands at 4 k-points): 6 s on 4 vCPUs (AMD EPYC).", "Our DFT code, r²SCAN DFPT Γ-point phonons, permittivity and Born charges with their ground state (8 atoms, 5×5×5 k-mesh, further k-points of its own for the field's response): 25 s on 16 vCPUs (AMD EPYC).", "pydefect, finite-size charge corrections, 35 runs: 2 to 3 s each on 4 vCPUs (AMD EPYC), summing to 80 s.", "Its runs, timed or not, include those on the perfect crystal, and the semilocal search for the defect's structures."]}}